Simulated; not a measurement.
{"formula": "Pd3PtAu12", "space_group": "P4/mmm", "property": "Bader charges", "method": {"name": "r²SCAN, with Bader's analysis of the density", "program": "our DFT code", "known_error": "In our tests on over 100 crystals, our DFT code's and VASP's mean charges of an element differed by 0.01 e in the median, and by about 0.3 e at most, in perchlorates, where our DFT code's match a calculation with all the electrons."}, "notes": ["Sites are numbered by element in the order of the structure's list, and are given only where an element's atoms differ by 0.05 e or more.", "A Bader charge is not an oxidation state: in a salt it's usually smaller, and in an alloy it also counts how the atoms share the space.", "Our own script averages the atoms' charges, and gives any maximum of the density on a bond between two like atoms of a non-metal or metalloid to those atoms.", "Electrons between the atoms, as in an electride, count as an atom's unless the density has a maximum there.", "The values leave out spin–orbit coupling."], "values": {"mean_charges_e": {"Pd": 0.08, "Pt": -0.11, "Au": -0.01}, "charges_of_unlike_sites_e": {"Au1": -0.03, "Au2": 0.03, "Au3": -0.03, "Au4": -0.03, "Au5": 0.01}, "mean_basin_volumes_Å3": {"Pd": 15.3, "Pt": 17.3, "Au": 17.2}}, "structure": {"cell": {"a": 4.064, "c": 16.312}, "sites": [["Pd", "1a", 0, 0, 0], ["Pd", "2g", 0, 0, 0.25], ["Pt", "1b", 0, 0, 0.5], ["Au", "1c", 0.5, 0.5, 0], ["Au", "1d", 0.5, 0.5, 0.5], ["Au", "2h", 0.5, 0.5, 0.2495], ["Au", "4i", 0, 0.5, 0.1249], ["Au", "4i", 0, 0.5, 0.3745]], "relaxed_in": "r²SCAN", "starting_structure": "a calculated one from the Alexandria database"}, "ground_state": {"method": "r²SCAN", "program": "our DFT code", "energy_above_hull_meV_per_atom": 13, "magnetic_order": "none"}, "run_times": {"this_property": ["Our DFT code, r²SCAN single point with Bader charges (16 atoms, 768 k-points): 15 s on 16 vCPUs (AMD EPYC)."]}}